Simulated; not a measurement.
{"formula": "CuPuGeTe3", "space_group": "P2_1/m", "property": "relaxed structure and formation energy", "method": {"name": "r²SCAN+rVV10", "program": "dft", "known_error": "On compounds of Pa to Cm in our tests, with or without rVV10, it missed over 50 measured formation enthalpies by 0.07 to 0.08 eV per atom and 147 volumes by 2.2% on average."}, "notes": ["A learned potential took the relaxation's first steps, and DFT finished it. No distortion of lower symmetry was looked for, except any that an order of spins or orbitals brings, so the crystal may be unstable against one.", "The values with spin–orbit coupling rest on a further run, with no atom moved and the spins started along c. All the others leave it out. With Pa to Cm we haven't tested the coupling's effect on the formation energy against measurement, and it can differ much between functionals and between programs.", "The hull is built from a list of measured and predicted phases of these elements, in the same method. Most of those were relaxed by a learned potential and then loosely by DFT, which in a few left the potential's cell as it was.", "In our tests the cohesive energies of 22 transition metals missed by 0.4 eV per atom on average, and a compound carries its elements' errors in proportion.", "In our tests the cohesive energies of Th to Cm missed by up to 1 eV per atom.", "The density takes Pu's mass number as 244.", "A label such as Te1 counts that element's sites, in the structure's order.", "Our list of phases has no other structure of this formula, so none was compared.", "A partly filled 5f shell has several states in r²SCAN, and a calculation can end in one that is up to 0.1 eV per atom above the lowest, with another gap and another ranking of the magnetic orders.", "The moments on plutonium are the spins alone, without the orbital moment, which opposes the spin and is usually as large or larger. The real moments on plutonium, and their order, may be quite different, or they may vanish. With five 5f electrons plutonium's real moment is about 1 μB at most, and with six it is zero, so a larger spin here doesn't mean a larger real moment.", "Plutonium has no stable isotope, so this crystal is radioactive.", "Its gap is called direct or indirect in the zone of the magnetic cell, which is twice as large as the crystal's primitive cell and folds its bands.", "r²SCAN+rVV10 can choose the wrong magnetic order, or give one to a crystal that really has none."], "caution": "Some of these results are doubtful; see the notes after them.", "structure": {"cell": {"a": 8.833, "b": 4.141, "c": 9.135, "beta": 101.55}, "sites": [["Cu", "2e", 0.0668, 0.25, 0.0636], ["Pu", "2e", 0.1639, 0.25, 0.7343], ["Ge", "2e", 0.6516, 0.25, 0.6462], ["Te", "2e", 0.1125, 0.25, 0.3639], ["Te", "2e", 0.5801, 0.25, 0.3295], ["Te", "2e", 0.7639, 0.25, 0.9907]], "relaxed_in": "r²SCAN+rVV10", "before_relaxation": {"source": "a calculated one from the Alexandria database", "space_group": "P2_1/m", "cell": {"a": 8.907, "b": 4.148, "c": 9.189, "beta": 99.19}, "sites": [["Cu", "2e", 0.0657, 0.25, 0.071], ["Pu", "2e", 0.1505, 0.25, 0.735], ["Ge", "2e", 0.6456, 0.25, 0.6489], ["Te", "2e", 0.1148, 0.25, 0.368], ["Te", "2e", 0.5929, 0.25, 0.3368], ["Te", "2e", 0.7672, 0.25, 0.9943]]}}, "values": {"formation_energy_eV_per_atom": -0.586, "energy_above_hull_meV_per_atom": 72, "cohesive_energy_eV_per_atom": 3.82, "band_gap_eV": 0.27, "gap_is_direct": false, "least_direct_gap_eV": 0.39, "density_g_per_cm3": 7.74, "volume_Å3_per_atom": 27.28, "magnetic_order": "antiferromagnetic", "kind_of_order_is_decided_in_this_method": true, "net_moment_μB_per_formula_unit": 0.0, "formation_energy_with_spin_orbit_eV_per_atom": -0.56, "band_gap_with_spin_orbit_eV": 0.28, "dimensions_of_bonding": 3, "is_polar": false, "nearest_neighbours_Å": {"Cu–Cu": 2.55, "Cu–Te": 2.62, "Ge–Te": 2.84, "Pu–Te": 3.19}, "neighbours": {"Cu": "2 Cu at 2.55 Å, 4 Te (1 at 2.62, 2 at 2.66 and 1 at 2.69 Å) and 1 Pu at 3.29 Å [CuTe₄, with angles of 101, 102 and 122°]", "Pu": "7 Te at 3.19 to 3.32 Å and 1 Cu at 3.29 Å", "Ge": "6 Te (1 at 2.84, 4 at 2.95 and 1 at 3.10 Å) [GeTe₆ octahedron, angles 87 to 93°]", "Te1": "1 Cu at 2.69 Å, 2 Ge at 2.95 Å and 3 Pu (2 at 3.19 and 1 at 3.32 Å)", "Te2": "3 Ge (1 at 2.84 and 2 at 2.95 Å) and 2 Pu at 3.20 Å", "Te3": "3 Cu (1 at 2.62 and 2 at 2.66 Å), 1 Ge at 3.10 Å and 2 Pu at 3.22 Å"}, "shortest_distances_of_other_pairs_Å": {"Cu–Ge": 3.85, "Ge–Ge": 3.97}, "lowest_mixture_of_other_formulas": [{"formula": "PuTe2", "space_group": "P4/nmm", "share_of_atoms": 0.5, "formation_energy_eV_per_atom": -1.239, "structure_is_from": "the Materials Project"}, {"formula": "Cu3GeTe4", "space_group": "I-42m", "share_of_atoms": 0.333, "formation_energy_eV_per_atom": -0.117, "structure_is_by_analogy": true}, {"formula": "Ge", "share_of_atoms": 0.125}, {"formula": "Cu", "share_of_atoms": 0.042}], "energy_above_that_mixture_meV_per_atom": 72}, "notes_on_the_results": {"notes": ["Through its 4 Te, Cu shares edges with 2 Cu, 3 Pu and 2 Ge, and corners with 2 Cu (Cu–Te–Cu 102°), 3 Pu and 1 Ge. Through its 7 Te, Pu shares faces with 2 Pu, edges with 3 Cu, 2 Pu and 4 Ge, and corners with 3 Cu and 6 Ge. Through its 6 Te, Ge shares edges with 2 Cu, 4 Pu and 4 Ge, and corners with 1 Cu and 6 Pu.", "The formation energy is relative to fcc Cu, distorted δ-Pu (not its usual form, antiferromagnetic in r²SCAN+rVV10, unlike the real metal), diamond Ge and trigonal Te.", "Spin–orbit coupling changes the gap by at most a third, and on average narrows the direct gaps by under a third of the least one, so the bands are taken not to be inverted by it. Its band edges weren't searched for again with spin–orbit coupling, so its gap with that may be too wide.", "In r²SCAN+rVV10, a gap as narrow as this crystal's is often half the real one, or less."]}, "run_times": {"relaxation_and_ground_state": ["The learned potential PET-OMat, first guess at the structure, which DFT may not use (12 atoms): 7 s on 4 vCPUs (Intel Xeon).", "r²SCAN+rVV10 single point, 5 runs (12 atoms, spin-polarised): from 64 s (40 k-points, light settings) to 6.8 min (36 k-points, light settings) on 4 vCPUs (AMD EPYC), summing to 13 min.", "r²SCAN+rVV10 single point, 12 runs (spin-polarised): from 46 s (24 atoms, 20 k-points, light settings) to 13 min (24 atoms, 56 k-points) on 16 vCPUs, summing to 33 min.", "r²SCAN+rVV10 single point (24 atoms, 56 k-points, spin-polarised): 8.2 min on 32 vCPUs (AMD EPYC).", "r²SCAN+rVV10 relaxation, 2 runs (spin-polarised): 4.1 min (12 atoms, 72 k-points, 8 steps) and 7.7 min (24 atoms, 36 k-points, 4 steps) on 16 vCPUs.", "r²SCAN+rVV10 relaxation (24 atoms, 36 k-points, spin-polarised, 4 steps): 8.0 min on 32 vCPUs (AMD EPYC).", "r²SCAN+rVV10 single point with band energies, 4 runs (24 atoms, spin-polarised): from 3.2 min (18 k-points, bands at 14 k-points) to 16 min (56 k-points, bands at 97 k-points) on 16 vCPUs (Intel Xeon), summing to 34 min.", "r²SCAN+rVV10+SOC single point with band energies (24 atoms, 18 k-points, bands at 14 k-points): 64 min on 16 vCPUs (Intel Xeon).", "Together these used 48 vCPU-hours."]}}